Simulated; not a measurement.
{"formula": "Na2ScInSe4", "space_group": "P2/m", "property": "electric field gradients and quadrupole couplings", "method": {"name": "r²SCAN", "program": "dft", "known_error": "In our tests on 74 crystals, 83 quadrupole couplings of various elements lay typically 10% from the measured ones, and within 25% four times in five, though small ones can be far off."}, "notes": ["The gradients are for atoms at rest. Vzz is the tensor's principal value of largest size. A coupling is the size of eQVzz/h, for the isotope's tabulated quadrupole moment Q (Stone, IAEA, INDC(NDS)-0833, 2021). A site's number counts its element's sites in the structure's order.", "Spin–orbit coupling is left out, which can move the gradients at and beside In. In our tests it moved some heavy elements' by next to nothing, and Bi's in Bi₂Se₃ by over half."], "structure": {"cell": {"a": 6.898, "b": 3.955, "c": 7.301, "beta": 108.6}, "sites": [["Na", "1a", 0, 0, 0], ["Na", "1e", 0.5, 0.5, 0], ["Sc", "1f", 0, 0.5, 0.5], ["In", "1g", 0.5, 0, 0.5], ["Se", "2m", 0.234, 0, 0.7219], ["Se", "2n", 0.2583, 0.5, 0.2795]], "relaxed_in": "r²SCAN", "starting_structure": "a calculated one from the Alexandria database"}, "values": {"sites": {"Na1": {"Vzz_1e21_V_per_m2": -0.26, "asymmetry": 0.18, "isotope": "23Na", "quadrupole_coupling_size_MHz": 0.643, "highest_NQR_line_MHz": 0.323}, "Na2": {"Vzz_1e21_V_per_m2": -0.22, "asymmetry": 0.04, "isotope": "23Na", "quadrupole_coupling_size_MHz": 0.545, "highest_NQR_line_MHz": 0.273}, "Sc": {"Vzz_1e21_V_per_m2": 0.54, "asymmetry": 0.06, "isotope": "45Sc", "quadrupole_coupling_size_MHz": 2.86, "highest_NQR_line_MHz": 0.613}, "In": {"Vzz_1e21_V_per_m2": 2.88, "asymmetry": 0.21, "Vzz_axis": "towards a neighbouring Se", "isotope": "115In", "quadrupole_coupling_size_MHz": 53.7, "highest_NQR_line_MHz": 8.92}, "Se1": {"Vzz_1e21_V_per_m2": 8.08, "asymmetry": 0.09}, "Se2": {"Vzz_1e21_V_per_m2": -10.5, "asymmetry": 0.46}}}, "ground_state": {"method": "r²SCAN", "program": "dft", "energy_above_hull_meV_per_atom": 17, "magnetic_order": "none"}, "notes_on_the_results": {"notes": ["By Löwdin's projections, In's p orbital along the axis of Vzz holds 0.54 electrons, and the two across it 0.54 each on average. These counts move charge from anions to cations, so they compare only between sites with like neighbours, and to about 0.03 electron. In our tests an imbalance of under 0.2 electron followed the gradient poorly.", "The remaining notes are on the crystal's structure and ground state.", "At its size, the gap in r²SCAN is typically 20 to 40% too narrow, by our tests, and can be under half the real one."]}, "run_times": {"this_property": ["r²SCAN single point with electric field gradients (8 atoms, 200 k-points): 17 s on 4 vCPUs (Intel Xeon).", "r²SCAN single point (8 atoms, 200 k-points): 23 s on 4 vCPUs (Intel Xeon).", "Together these used 2.7 vCPU-minutes."]}}